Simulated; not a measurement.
{"formula": "TlSr2YCu2O7", "space_group": "Pmm2", "property": "magnetic ground state among collinear orders", "method": {"name": "r²SCAN", "program": "dft", "known_error": "On insulators without a U in our tests, it told rightly whether a magnet has a net moment or is an antiferromagnet in 124 of 135, missed measured ordered moments by 0.4 μB on average, and gave an order to 9 of 22 that really have none. Its competing phases and elements may have used any of our builds. Put on one zero, their energies agreed within 0.13 meV per atom in nine of ten, but about one magnetic run in fifty ended in another state."}, "notes": ["The moments are spins alone, and a site's is that within a sphere whose radius is about 0.4 of its atom's shortest bond.", "The values with spin–orbit coupling rest on a further run, with no atom moved and the spins started along c. All the others leave it out."], "caution": "Some of these results are doubtful; see the notes after them.", "values": {"magnetic_order": "antiferromagnetic", "kind_of_order_is_decided_in_this_method": true, "net_moment_μB_per_formula_unit": 0.0, "site_moments_μB": {"Cu": [0.5, -0.5]}, "with_spin_orbit": {"sizes_of_spin_moments_μB": {"Cu": 0.49}}, "without_it_on_the_same_k_points": {"sizes_of_spin_moments_μB": {"Cu": 0.49}}, "list_of_orders": [{"order": "the ground state's order (spins opposed in all of the Cu–Cu pairs at 3.28 Å, all at 3.79 Å and all at 8.73 Å)", "energy_meV_per_magnetic_atom": -64}, {"order": "spins opposed in all of the Cu–Cu pairs at 3.28 Å, all at 3.79 Å and none at 8.73 Å", "energy_meV_per_magnetic_atom": -64}, {"order": "spins opposed in none of the Cu–Cu pairs at 3.28 Å, all at 3.79 Å and all at 8.73 Å", "energy_meV_per_magnetic_atom": -57}, {"order": "spins opposed in none of the Cu–Cu pairs at 3.28 Å, all at 3.79 Å and none at 8.73 Å", "energy_meV_per_magnetic_atom": -57}, {"order": "no moments", "energy_meV_per_magnetic_atom": 0}]}, "structure": {"cell": {"a": 3.795, "b": 11.989, "c": 3.806}, "sites": [["Tl", "1a", 0, 0, 0], ["Sr", "2h", 0.5, 0.2083, 0.4472], ["Y", "1d", 0.5, 0.5, 0.4455], ["Cu", "2g", 0, 0.3636, 0.9454], ["O", "1c", 0.5, 0, 0.3758], ["O", "2g", 0, 0.1737, 0.9314], ["O", "2g", 0, 0.379, 0.4454], ["O", "2h", 0.5, 0.3794, 0.9461]], "relaxed_in": "r²SCAN", "starting_structure": "a calculated one from the Alexandria database"}, "ground_state": {"method": "r²SCAN", "program": "dft", "energy_above_hull_meV_per_atom": 0}, "notes_on_the_results": {"notes": ["By their coarse meshes of k-points, the list's energies can be several meV off.", "Spins are opposed in all of the Cu–Cu pairs at 3.27 Å and in all at 3.80 Å. The pairs that O bridges at over 140° are Cu–O–Cu at 3.80 Å (169°), all opposed.", "This is the lowest state found from 19 collinear starts. The list's distances and energies, per Cu, are from rougher runs with fewer k-points, on the structure relaxed from parallel spins. With the two compared states relaxed and with the full k-points, this state lies 61 meV per Cu below the state without moments. In the list, the state at 0 is a metal.", "Without a U, the gap in r²SCAN of a compound with moments on an open d shell can be several times too narrow."]}}